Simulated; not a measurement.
{"formula": "Ba(ClO3)2·H2O", "space_group": "C2/c", "property": "point defect", "of": {"defect": "La on Ba's site"}, "method": {"name": "r²SCAN supercell at one k-point, searched from several starting structures in PBEsol, corrected for its size, and set against HSE06's band edges", "program": "VASP 6.6.1, with our DFT code for the band edges and the permittivity, and pydefect 0.10.1 for the correction"}, "notes": ["Charges from +1 to −1 were calculated, in a supercell of 96 atoms whose images lie 11.9 Å apart. There, at one mean-value k-point, away from Γ, VASP relaxed eleven defect structures with PBEsol, and then, with r²SCAN, the best at each charge that the defect held. A relaxation stops, often at its first step in the second functional, once it is predicted to gain under 4 meV more in the first or 8 meV in the second, and that gain is counted. One that runs out of steps may have up to 50 meV left. The size correction (after Kumagai and Oba) uses a static permittivity of 6.2 to 7.9 by axis.", "This La has its usual valence at a charge of +1, so at −1 the last electrons may be trapped on the host's atoms beside it. Only the nearest neighbours are listed, so longer bonds may be left out.", "The remaining notes are on the crystal's structure and ground state.", "The gap in r²SCAN is typically 20 to 30% too narrow, by our tests."], "caution": "Some of these results are doubtful; see the notes after them.", "structure": {"cell": {"a": 12.572, "b": 7.858, "c": 8.922, "beta": 131.6}, "sites": [["Ba", "4e", 0, 0.1441, 0.25], ["H", "8f", 0.0419, 0.2715, 0.8651], ["Cl", "8f", 0.1953, 0.4755, 0.6928], ["O", "4e", 0, 0.8008, 0.25], ["O", "8f", 0.1153, 0.3605, 0.1191], ["O", "8f", 0.1523, 0.0174, 0.6364], ["O", "8f", 0.191, 0.4106, 0.5306]], "relaxed_in": "r²SCAN", "starting_structure": "a measured one from the Crystallography Open Database"}, "values": {"stable_charges": null, "transition_levels": null}, "ground_state": {"method": "r²SCAN", "program": "our DFT code", "energy_above_hull_meV_per_atom": 97, "magnetic_order": "none"}, "notes_on_the_results": {"notes": ["The band edges are HSE06's, by our DFT code, 7.1 eV apart. Aligned by the mean electrostatic potential, HSE06's valence-band top lies 0.79 eV below r²SCAN's, and its conduction-band bottom 0.47 eV above r²SCAN's, whose gap is 5.84 eV with the supercell's settings. Unless it is said below, a deep level stays put while those edges move, so its depth changes by that edge's shift.", "The defect's levels aren't settled, since at a charge of −1 a run didn't finish or didn't settle.", "The study goes on without counting those runs of the defect, so none of the numbers below is settled. As the Fermi level rises through the gap, the defect's charge goes from +1 to −1. (+1/−1) lies 3.66 eV above the valence-band top and 3.44 eV below the conduction-band bottom. It takes more than one electron at once (negative U), and there the charge 0 lies 0.34 eV higher. A missing state could only deepen the donor level.", "At a charge of +1, it has 11 O at 2.49 to 2.85 Å, where Ba had 11 O at 2.70 to 3.00 Å. At a charge of −1, it has 9 O at 1.96 to 3.01 Å, where Ba had 11 O at 2.70 to 3.00 Å (of which 2 O are now 3.24 to 3.32 Å away), and lies 0.4 Å off the site, and one O atom has moved 0.8 Å towards the defect's site.", "Formation energy, not settled: 2.45 eV with the Fermi level in mid-gap (−1.10 eV at the valence-band top and −0.87 eV at the conduction-band bottom), with chemical potentials, counted from the elements at 0 K, of −9.83 eV for La and −6.97 eV for Ba, in equilibrium with solid BaCl₂ from the Materials Project, solid BaCl₂·2H₂O from the Materials Project, solid La(OH)₃ from the Materials Project and solid Ba(OH)Cl·2H₂O from the Materials Project. By these energies the crystal can't form from Cl₂, H₂ and O₂ at 1000 K and 1 bar (−1.20 eV for Cl, −0.71 eV for H and −1.10 eV for O), so, of the growths that its competing phases allow, the one that needs the least of those gases is taken, whether or not it is the best. Where the energy is below zero, the defect would form until it had moved the Fermi level. These energies put the crystal 82 meV per atom above its competing phases of other formulas, so it is taken as level with them, which narrows the chemical potentials' range or fixes them.", "At a charge of 0 the defect can capture an electron from the conduction-band bottom, which frees 3.77 eV. Its luminescence isn't settled, since its levels aren't, so these numbers are only for information. The atoms then move, by 9.6 amu^½ Å in mass-weighted distance, and give 1.53 eV to phonons, so the emission peaks at 2.24 eV. Of that relaxation, 0.36 eV is the correction for the cell's size, mostly for the ions' polarisation beyond it. The motion and its forces are only those within the cell. By the forces that set off that motion, the phonons' mean energy is 69 meV, and so the Huang–Rhys factor is 22. That makes the band 0.77 eV wide at half its height in the cold, and 0.82 eV at 300 K. The two states' parabolas cross 0.82 eV up, which is the classical barrier to capture without light. Any error in HSE06's gap passes into these energies. This capture is at the level (0/−1), 3.33 eV above the valence-band top and 3.77 eV below the conduction-band bottom. That isn't among the levels above, since the state at a charge of 0 misses being stable by 0.34 eV where it comes nearest. In that state, with one unpaired electron and 77% of the atoms' spin on one O and one Cl, it has 8 O at 2.16 to 3.14 Å, where Ba had 11 O at 2.70 to 3.00 Å (of which 3 O are now 3.17 to 3.46 Å away), and lies 0.5 Å off the site.", "At a charge of −1 at least one starting structure didn't settle, or rearranged the whole cell, and is left out. Where La has a partly filled d or f shell, its levels are less sure, since r²SCAN misplaces such a shell."], "on_the_method": {"known_error": "Twenty donors' levels were 0.15 eV from measured ones on average, but the seven deeper than 0.1 eV were 0.4 off and the worst 1.4; formation energies were 0.5 eV off for Schottky and Frenkel pairs, nearly all in halides, and a like calculation of neutral oxygen vacancies was 0.8 eV off."}}, "run_times": {"this_property": ["Our DFT code, r²SCAN single point (24 atoms, 3×3×3 k-mesh): 10 s on 4 vCPUs (Intel Xeon).", "Our DFT code, HSE06 single point with band energies (24 atoms, 16 k-points, bands at 4 k-points): 65 s on 16 vCPUs (AMD EPYC).", "Our DFT code, r²SCAN single point with band energies (24 atoms, 60 k-points, bands at 4 k-points): 9 s on 16 vCPUs (Intel Xeon).", "Our DFT code, r²SCAN DFPT Γ-point phonons, permittivity and Born charges with their ground state (24 atoms, 3×3×3 k-mesh, further k-points of its own for the field's response): 28 s on 16 vCPUs (AMD EPYC).", "pydefect, finite-size charge corrections, 9 runs: 2 to 3 s each on 4 vCPUs (AMD EPYC), summing to 19 s.", "Its runs, timed or not, include those on the perfect crystal, and any on an element, but not those behind its hull of competing phases."]}}